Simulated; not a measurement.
{"series": "Ti(N(CH3)2)2Cl2* + SiI3* → Ti(N(CH3)2)2Cl* + SiClI3*, on the clean faces of conductors", "what_changes": "the face", "about": "These values are gathered from the members' own records, and the series may have further members that aren't given here. A pair of members is compared in the methods that have both. The methods disagree on it if two put it in opposite orders, each by more than any stated margin, and it's otherwise too close to tell if one is within that margin. Signs are counted likewise. A percentage is null where the mean size is within the margin. Agreement between methods doesn't show that they're right.", "quantities": [{"quantity": "the reaction's energy, in eV"}, {"quantity": "the barrier, as the rise from the reactants to the highest of them, the top and the products, in eV", "methods_and_checks": ["Plane-wave PAW DFT. rev-vdW-DF2 made the structures and vibrations, from starts that learned potentials proposed, and r²SCAN+rVV10, optB88-vdW and RPBE are single points on those structures. optB88-vdW is close kin to rev-vdW-DF2, so their agreement shows little, and RPBE has no dispersion, so it binds large fragments too weakly. A star marks what is adsorbed. Each fragment is alone in its cell on a clean face, where a film that grows is crowded and rough. Energies are electronic, with no zero-point energy unless they say so. Against 15 barriers of small molecules on Ru, Rh, Ir and NiAl, derived from measurements (three are those of functionals that match molecular beams, one of them RPBE), the mean absolute error was 0.41 eV (46% of the mean size) in rev-vdW-DF2, 0.50 (55%) in r²SCAN+rVV10, 0.35 (39%) in optB88-vdW and 0.16 (18%) in RPBE. On average rev-vdW-DF2 put the 7 from the gas 0.56 eV (77%) too low, the 5 splittings on the surface 0.29 eV (31%) too low and the 3 recombinations 0.28 eV (22%) too high. In rev-vdW-DF2, 29 differences between them of over 0.2 eV (0.87 on average) were 58% off, and 86% had the right sign. So rev-vdW-DF2 missed our pass mark (0.2 eV and 25%, with differences under 50% off and 85% right in sign). RPBE met it. Trends between faces are barely tested. No measured case had a halogen, a precursor or a large ligand, or was on Mo or a silicide. In all 26 whole reactions that were checked against tabulated enthalpies (of metal halides, carbonyls and RuO₄), all four methods put the way from the gaseous precursor to the film too far uphill, by a mean 1.6 to 1.9 eV a molecule (47% to 57% of the mean size). Their spread doesn't show this error, and how it's shared among the steps is unknown."], "members": [{"member": "C49-TiSi₂(021)", "note": "Further bonds part past its top. SiClI3* is taken as it lands from the gas, with no full bond from its Si to the slab. A form with one may be much lower, and may be the one in which it lands on another face. SiI3* moves an atom of the slab by 1.19 Å, so it doesn't simply lie on the face as that was cut. ", "rev-vdW-DF2": 1.31, "r²SCAN+rVV10": 1.22, "optB88-vdW": 1.11, "RPBE": 1.01}, {"member": "C54-TiSi₂(111)", "note": "Further bonds part past its top. SiClI3* is taken as it lands from the gas, with no full bond from its Si to the slab. A form with one may be much lower, and may be the one in which it lands on another face. ", "rev-vdW-DF2": 1.71, "r²SCAN+rVV10": 1.73, "optB88-vdW": 1.72, "RPBE": 1.85}, {"member": "C54-TiSi₂(131)", "note": "On the lowest proposed path DFT found no saddle, and its start relaxed straight to the products. ", "rev-vdW-DF2": 1.42, "r²SCAN+rVV10": 1.6, "optB88-vdW": 1.38, "RPBE": 1.43}]}]}